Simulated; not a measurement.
{"formula": "Bi4O7", "space_group": "P-1", "property": "refractive index and optical absorption", "method": {"name": "r²SCAN by independent particles, moved to HSE06's gap, without excitons, local fields, phonons or spin–orbit coupling", "program": "dft", "known_error": "In our tests on 54 crystals with direct gaps over 1.2 eV, it missed the refractive index measured below the gap by 3% on average, while Abbe numbers were about a quarter too high, and absorption near the edge was often only half the measured."}, "notes": ["If p, d or f levels of Bi form a band edge, spin–orbit coupling mixes them, which can brighten a weak or forbidden transition, though not one that parity forbids, and can shrink the spread between polarisations.", "The onsets share the error of HSE06's gap. In our tests on 150 semiconductors to which it gave 1 to 4 eV, HSE06 missed the measured gap by 0.3 eV on average, and was up to about 1 eV too narrow in ionic ones.", "Coordinates of k are in the reciprocal axes of the conventional cell.", "The remaining notes are on the crystal's structure and ground state.", "The gap in r²SCAN is typically 20 to 30% too narrow, by our tests."], "caution": "Some of these results are doubtful; see the notes after them.", "structure": {"cell": {"a": 6.77, "b": 7.01, "c": 7.816, "alpha": 72.7, "beta": 88.79, "gamma": 76.6}, "sites": [["Bi", "1a", 0, 0, 0], ["Bi", "1b", 0, 0, 0.5], ["Bi", "2i", 0.2635, 0.4889, 0.3809], ["Bi", "2i", 0.2737, 0.5203, 0.8749], ["Bi", "2i", 0.4842, 0.0067, 0.7586], ["O", "2i", 0.1115, 0.9113, 0.7733], ["O", "2i", 0.102, 0.6819, 0.535], ["O", "2i", 0.1068, 0.6836, 0.1302], ["O", "2i", 0.2859, 0.0462, 0.4371], ["O", "2i", 0.2842, 0.0677, 0.0237], ["O", "2i", 0.4758, 0.376, 0.6905], ["O", "2i", 0.4739, 0.3386, 0.132]], "relaxed_in": "r²SCAN", "starting_structure": "a measured one from the Crystallography Open Database"}, "values": {"refractive_index_at_long_wavelengths": 2.4, "electronic_permittivity": 5.74, "refractive_index_at_589_nm": 2.58, "refractive_index_at_589_nm_by_polarisation": {"at 36° from a": 2.51, "at 59° from b": 2.59, "at 34° from c": 2.63}, "birefringence_at_long_wavelengths": 0.092, "birefringence_at_589_nm": 0.125, "abbe_number": null, "onset_of_direct_absorption_at_1_per_μm_eV": 2.41, "onset_above_band_gap_eV": 0.22, "onset_of_direct_absorption_at_10_per_μm_eV": 2.98, "direct_absorption_at_589_nm_per_μm": 0, "efficiency_of_an_ideal_solar_cell_0.5_μm_thick_by_direct_absorption_percent": 12.5}, "ground_state": {"method": "r²SCAN", "program": "dft", "energy_above_hull_meV_per_atom": 0, "magnetic_order": "none"}, "notes_on_the_results": {"notes": ["Every transition is moved up by 0.66 eV, which makes the least direct gap 2.33 eV, as in HSE06. The band gap in HSE06 is 2.19 eV, and without phonons nothing is absorbed between the two.", "The transition across r²SCAN's least direct gap, at a point near k = (0.33, 0.33, 0), is weak: its Kane energy 2|p|²/m is 0.04 eV, as a mean over polarisations. The first transition at that point whose mean Kane energy is 1 eV or more lies 2.05 eV higher.", "Some polarisation reaches 1 per μm at 2.38 eV, and at 2.59 eV all of them do, a spread of 0.21 eV.", "Up to 9 eV, the mean ε₂, smoothed, has peaks of 3.4 at 3.3 eV, 7.3 at 6.2 eV and 7.5 at 7.0 eV.", "The mean index rises by 0.2279 from 656 to 486 nm, for an Abbe number of 6.9, which doesn't count, since the crystal absorbs at or near those wavelengths.", "Sunlight (AM1.5G) offers 10.7 mA/cm² above the band gap of 2.19 eV, of which a film 500 nm thick on a mirror, with no reflection at its front, absorbs 7.2. With only the radiative loss of a perfect absorber with that gap, a film's efficiency would be 12.5%.", "Spin–orbit coupling, which is left out, narrows the least direct gap by 0.06 eV, and may move the onsets by as much."]}, "run_times": {"this_property": ["HSE06 single point with band energies (22 atoms, 36 k-points, bands at 5 k-points): 4.7 min on 16 vCPUs (Intel Xeon).", "r²SCAN single point with independent-particle optics, 2 runs (22 atoms, 48 k-points): 19 s (1 k-point for the optics, 33 empty bands) and 4.7 min (72 empty bands) on 16 vCPUs.", "Together these used 2.6 vCPU-hours."]}}